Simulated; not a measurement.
{"series": "Rh(C2H4)2(acac)* → Rh(C2H4)2* + acac* (acac is acetylacetonate, C5H7O2) on Rh(111)", "what_changes": "the layer that covers the face", "about": "These values are gathered from the members' own records, and the series may have further members that aren't given here. A pair of members is compared in the methods that have both. The methods disagree on it if two put it in opposite orders, each by more than any stated margin, and it's otherwise too close to tell if one is within that margin. Signs are counted likewise. A percentage is null where the mean size is within the margin. Agreement between methods doesn't show that they're right.", "quantities": [{"quantity": "the top above the free molecule, in eV", "methods_and_checks": ["Plane-wave PAW DFT. rev-vdW-DF2 made the structures and vibrations, from starts that learned potentials proposed, and r²SCAN+rVV10, optB88-vdW and RPBE are single points on those structures. optB88-vdW is close kin to rev-vdW-DF2, so their agreement shows little. RPBE has no dispersion, so it binds large fragments too weakly, to the slab and to each other. A star marks what is adsorbed. Energies are electronic, with no zero-point energy unless they say so. PET-MAD ran with D3 dispersion. A covered cell keeps its whole layer, and no barrier to getting through that is counted. Against 15 barriers of small molecules on Ru, Rh, Ir and NiAl, derived from measurements (three are those of functionals that match molecular beams, one of them RPBE), the mean absolute error was 0.41 eV (46% of the mean size) in rev-vdW-DF2, 0.50 (55%) in r²SCAN+rVV10, 0.35 (39%) in optB88-vdW and 0.16 (18%) in RPBE. On average rev-vdW-DF2 put the 7 from the gas 0.56 eV (77%) too low, the 5 splittings on the surface 0.29 eV (31%) too low and the 3 recombinations 0.28 eV (22%) too high. In rev-vdW-DF2, 29 differences between them of over 0.2 eV (0.87 on average) were 58% off, and 86% had the right sign. So rev-vdW-DF2 missed our pass mark (0.2 eV and 25%, with differences under 50% off and 85% right in sign). RPBE met it. Trends between faces are barely tested. No measured case had a halogen, a precursor or a large ligand, or was on Mo or a silicide. That check is of clean faces. Among spectators only two values were checked, water's binding among O on Ru and CO's barrier to burning among O on Rh (with 0.44 of a layer, against the measured 0.5), and the mean absolute error was 0.18 eV (20% of the mean size) in rev-vdW-DF2, 0.33 (37%) in r²SCAN+rVV10, 0.18 (21%) in optB88-vdW and 0.27 (30%) in RPBE. These are too few for a pass."], "members": [{"member": "none", "rev-vdW-DF2": -2.02, "r²SCAN+rVV10": -2.56, "optB88-vdW": -2.03, "RPBE": 0.85}, {"member": "acac*, 2 in the cell, or 1.3 a nm² (acac is acetylacetonate, C5H7O2)", "note": "Its own record lists doubts.", "rev-vdW-DF2": -1.74, "r²SCAN+rVV10": -2.26, "optB88-vdW": -1.86, "RPBE": 1.6}, {"member": "C2H5*, 8 in the cell, or 5.1 a nm²", "note": "Its own record lists doubts.", "rev-vdW-DF2": 2.0, "r²SCAN+rVV10": 1.76, "optB88-vdW": 1.87, "RPBE": 4.42}, {"member": "NH*, 9 in the cell, or 5.7 a nm²", "note": "Its own record lists doubts.", "rev-vdW-DF2": -0.18, "r²SCAN+rVV10": -0.78, "optB88-vdW": -0.25, "RPBE": 3.06}, {"member": "CH3*, 10 in the cell, or 6.4 a nm²", "note": "The saddle's mode hardly changes the reacting Rh–O distance, so it's mainly another motion, such as a turn, a slide or an approach to the slab. Its own record lists doubts.", "rev-vdW-DF2": 0.76, "r²SCAN+rVV10": 0.37, "optB88-vdW": 0.45, "RPBE": 4.29}, {"member": "CO*, 12 in the cell, or 7.6 a nm²", "note": "The Rh–O distance is already 2.48 Å in the minimum before this saddle, which is past what counts as a bond. Its own record lists doubts.", "r²SCAN+rVV10": -1.36, "optB88-vdW": -0.78, "RPBE": 3.55}, {"member": "H*, 16 in the cell, or 10.2 a nm²", "note": "Its own record lists doubts.", "rev-vdW-DF2": -1.61, "r²SCAN+rVV10": -2.16, "optB88-vdW": -1.66, "RPBE": 1.28}, {"member": "O*, 16 in the cell, or 10.2 a nm²", "note": "Its own record lists doubts.", "rev-vdW-DF2": 0.23, "r²SCAN+rVV10": 0.07, "optB88-vdW": -0.12, "RPBE": 2.31}, {"member": "Si*, 16 in the cell, or 10.2 a nm²", "note": "The Rh–O distance is already 2.41 Å in the minimum before this saddle, as such a bond is stretched in the reactant too. Its own record lists doubts.", "rev-vdW-DF2": -3.61, "r²SCAN+rVV10": -4.13, "optB88-vdW": -3.73, "RPBE": -1.55}, {"member": "Al*, 18 in the cell, or 11.4 a nm²", "note": "Its own record lists doubts. ", "rev-vdW-DF2": -4.17, "r²SCAN+rVV10": -4.62, "optB88-vdW": -4.41, "RPBE": -1.9}, {"member": "Zn*, 25 in the cell, or 15.9 a nm²", "note": "The reactants are still whole on both sides of this saddle, so it only changes how they're bound. Its own record lists doubts.", "r²SCAN+rVV10": -0.58, "optB88-vdW": -0.32, "RPBE": 2.28}, {"member": "B*, 37 in the cell, or 23.5 a nm²", "note": "The reactants are still whole on both sides of this saddle, so it only changes how they're bound. Its own record lists doubts. ", "rev-vdW-DF2": -1.72, "r²SCAN+rVV10": -1.72, "optB88-vdW": -1.73, "RPBE": 0.29}]}]}